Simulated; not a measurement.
{"formula": "MgMnSb2S4Br2", "space_group": "C2/m", "property": "Bader charges", "method": {"name": "r²SCAN+rVV10, with Bader's analysis of the density", "program": "our DFT code", "known_error": "In our tests on over 100 crystals, our DFT code's and VASP's mean charges of an element differed by 0.01 e in the median, and by about 0.3 e at most, in perchlorates, where our DFT code's match a calculation with all the electrons."}, "notes": ["A Bader charge is not an oxidation state: in a salt it's usually smaller, and in an alloy it also counts how the atoms share the space.", "Our own script averages the atoms' charges, and gives any maximum of the density on a bond between two like atoms of a non-metal or metalloid to those atoms.", "The values leave out spin–orbit coupling.", "The remaining notes are on the crystal's structure and ground state.", "A non-collinear magnetic order, of which none was calculated, may be lower.", "Without a U, the gap in r²SCAN+rVV10 of a compound with moments on an open d shell can be several times too narrow.", "r²SCAN+rVV10 can choose the wrong magnetic order, or give one to a crystal that really has none."], "values": {"mean_charges_e": {"Mg": 1.71, "Mn": 1.29, "Sb": 1.31, "S": -1.0, "Br": -0.81}, "mean_basin_volumes_Å3": {"Mg": 5.8, "Mn": 11.7, "Sb": 21.6, "S": 25.5, "Br": 33.7}}, "structure": {"cell": {"a": 12.587, "b": 3.834, "c": 9.543, "beta": 91.45}, "sites": [["Mg", "2a", 0, 0, 0], ["Mn", "2c", 0, 0, 0.5], ["Sb", "4i", 0.2906, 0, 0.6907], ["S", "4i", 0.0738, 0, 0.2592], ["S", "4i", 0.3609, 0, 0.4495], ["Br", "4i", 0.3668, 0, 0.0669]], "relaxed_in": "r²SCAN+rVV10", "starting_structure": "a calculated one from the Open Quantum Materials Database"}, "ground_state": {"method": "r²SCAN+rVV10", "program": "our DFT code", "energy_above_hull_meV_per_atom": 0, "magnetic_order": "antiferromagnetic"}, "run_times": {"this_property": ["Our DFT code, r²SCAN+rVV10 single point with Bader charges (20 atoms, 80 k-points, spin-polarised): 51 s on 16 vCPUs (Intel Xeon)."]}}